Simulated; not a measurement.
{"formula": "NiSiF6", "space_group": "P-31c", "property": "band gap", "method": {"name": "HSE06, without phonons or spin–orbit coupling", "program": "dft", "known_error": "In our tests on 44 magnetic insulators of 3d metals, HSE06 missed the measured gap, mostly an edge of absorption, by 0.7 eV on average, and was usually too wide."}, "notes": ["HSE06's band edges were sought on its k-mesh, at points where the ground state's bands lie at or near their edges, and where its own levels pointed to a narrower gap. So a place that symmetry doesn't fix is usually taken from those bands, and is only rough.", "Excitations within a partly filled d shell can absorb light far below this gap.", "Coordinates of k are in the reciprocal axes of the conventional cell.", "The remaining notes are on the crystal's structure and ground state.", "r²SCAN+U can choose the wrong magnetic order, or give one to a crystal that really has none."], "caution": "The crystal's structure or ground state is in some doubt; see the notes after the results.", "structure": {"cell": {"a": 4.681, "c": 8.726}, "sites": [["Ni", "2c", "1/3", "2/3", 0.25], ["Si", "2b", 0, 0, 0], ["F", "12i", 0.0107, 0.3009, 0.1121]], "relaxed_in": "r²SCAN+U (U = 2.4 eV on Ni)", "starting_structure": "a calculated one from the Alexandria database"}, "values": {"band_gap_eV": 6.54, "gap_type": "indirect, but nearly direct", "valence_top_at": "M", "conduction_bottom_at": "near k = (0.33, 0.33, 0.2)", "least_direct_gap_eV": 6.55, "least_direct_gap_at": "near k = (0.33, 0.33, 0.2)", "sizes_of_the_largest_moments_within_atomic_spheres_μB": {"Ni": 1.79}}, "ground_state": {"method": "r²SCAN+U", "program": "dft", "energy_above_hull_meV_per_atom": 20, "band_gap_eV": 5.39, "magnetic_order": "antiferromagnetic", "kind_of_order_is_decided_in_this_method": false}, "notes_on_the_results": {"notes": ["The remaining notes are on the crystal's structure and ground state.", "The crystal lies 20 meV per atom above another structure of this formula, one built by analogy with a form of NiSnF₆, in space group R-3.", "The magnetic order is undecided, since the lowest states are too close to rank with confidence.", "The gap depends on the order: in r²SCAN+U and on the same k-points, another state, with a net moment of 2.0 μB per formula unit, has a gap that is 0.17 eV narrower."]}, "run_times": {"this_property": ["HSE06 single point with band energies (16 atoms, 48 k-points, bands at 6 k-points, spin-polarised): 55 s on 16 vCPUs (AMD EPYC)."]}}